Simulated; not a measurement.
{"formula": "Tl2PuSbSe4", "space_group": "P2/m", "property": "Mössbauer parameters", "of": {"nucleus": "121Sb"}, "method": {"name": "r²SCAN+rVV10", "program": "dft", "known_error": "In our tests its isomer shifts missed 16 measured ones by 0.5 mm/s on average, and its quadrupole couplings missed 83 measured ones of various elements, three of them Sb's, by 10% in the median."}, "notes": ["The parameters are for atoms at rest. Velocities are for the γ ray of 37.13 keV. The coupling is eQVzz, for the ground level's tabulated quadrupole moment Q of −543 mb (Stone, IAEA, INDC(NDS)-0833, 2021).", "The hyperfine field rests on the calculated magnetic order, leaves out its orbital and dipolar parts, and isn't given as a value. At Sb in Pd₂MnSb it was 15% too large (Phys. Rev. C 13, OSTI 7362589).", "The isomer shift is against InSb, from the density at the nucleus by a straight line that is fitted to the measured shifts of 16 sites. In our tests that line put InSb itself at +0.47 mm/s, and not at zero. How well it ranks similar crystals hasn't been tested.", "Spin–orbit coupling is left out, which can move the gradients at and beside Tl, Pu and Sb. In our tests it moved some heavy elements' by next to nothing, and Bi's in Bi₂Se₃ by over half.", "The gradients are those of the magnetic state, whose order, uneven filling of the orbitals or slight distortion can give a site a gradient or an asymmetry that the structure's symmetry forbids.", "Where the asymmetry is near 1, the signs and Vzz's axis say little.", "The remaining notes are on the crystal's structure and ground state.", "A partly filled 5f shell has several states in r²SCAN, and a calculation can end in one that is up to 0.1 eV per atom above the lowest, with another gap and another ranking of the magnetic orders.", "r²SCAN puts the filled 5f levels of plutonium too high and the empty ones too low, so the real gap may be much wider than r²SCAN's.", "The ground state's two gaps alone don't show whether spin–orbit coupling has inverted the bands.", "With spin–orbit coupling a gap in r²SCAN+rVV10 is usually too narrow, unless the bands are inverted, so it needn't be nearer the real one than the gap without.", "r²SCAN+rVV10 can choose the wrong magnetic order, or give one to a crystal that really has none."], "caution": "The crystal's structure or ground state is in some doubt; see the notes after the results.", "structure": {"cell": {"a": 7.316, "b": 4.225, "c": 7.923, "beta": 107.89}, "sites": [["Tl", "1a", 0, 0, 0], ["Tl", "1e", 0.5, 0.5, 0], ["Pu", "1f", 0, 0.5, 0.5], ["Sb", "1g", 0.5, 0, 0.5], ["Se", "2m", 0.2386, 0, 0.7097], ["Se", "2n", 0.2654, 0.5, 0.2901]], "relaxed_in": "r²SCAN+rVV10", "starting_structure": "a calculated one from the Alexandria database"}, "values": {"sites": {"Sb": {"isomer_shift_mm_per_s": -7.81, "quadrupole_coupling_mm_per_s": 1.55, "Vzz_1e21_V_per_m2": -3.53, "asymmetry": 0.94, "Vzz_axis": "at 56° to its shortest bond (to Se)", "contact_hyperfine_field_T": null}}}, "ground_state": {"method": "r²SCAN+rVV10", "program": "dft", "energy_above_hull_meV_per_atom": 6, "magnetic_order": "antiferromagnetic"}, "notes_on_the_results": {"notes": ["At Sb the calculation gives a contact hyperfine field of zero.", "By Löwdin's projections, Sb's valence shell holds 1.94 s and 2.35 p electrons, of which the p orbital along the axis of Vzz holds 0.81 electrons, and the two across it 0.77 each on average. These counts move charge from anions to cations, so they compare only between sites with like neighbours, and to about 0.03 electron. In our tests an imbalance of under 0.2 electron followed the gradient poorly. In a few test crystals an s electron was worth about −19 mm/s of shift, and a p electron +1.", "The remaining notes are on the crystal's structure and ground state.", "The ground state's moments on plutonium are the spins alone, without the orbital moments that spin–orbit coupling brings. The real moments on plutonium, and their order, may be quite different, or they may vanish."]}, "run_times": {"this_property": ["r²SCAN+rVV10 single point with electric field gradients (16 atoms, 100 k-points, spin-polarised): 65 s on 16 vCPUs (AMD EPYC).", "r²SCAN+rVV10 single point (16 atoms, 100 k-points, spin-polarised): 2.9 min on 16 vCPUs (Intel Xeon).", "Together these used 64 vCPU-minutes."]}}